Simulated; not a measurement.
{"title": "Selective deposition: RuCp₂ [bis(cyclopentadienyl)ruthenium] on a layer of the inhibitor hexyne [3-hexyne] on bare TiN(100)", "layer": {"each_molecule_binds_by": "hexyne → C₆H₉* + ½ H₂", "molecules_in_the_full_cell": 5, "molecules_per_nm2": 2.8, "note": "The layer is taken as given here, whether or not it would form and last at a process's temperature."}, "notation": "A star marks what is bound to the surface, and an inhibitor's group is written as its formula in square brackets.", "series": [{"series": "Selective deposition: RuCp₂ [bis(cyclopentadienyl)ruthenium] on a layer of hexyne [3-hexyne] on each surface", "what_changes": "the surface"}, {"series": "Selective deposition: each precursor on a layer of hexyne [3-hexyne] on bare TiN(100)", "what_changes": "the precursor"}, {"series": "Selective deposition: RuCp₂ [bis(cyclopentadienyl)ruthenium] on a layer of each inhibitor on bare TiN(100)", "what_changes": "the inhibitor"}], "method": {"slab": "The slab was cut from the bulk crystal, with 4 atomic layers. The lowest 2 are held at the bulk's places. Its pattern was then repeated in a wider cell. Learned potentials proposed the layer's packing. For this record DFT relaxed all but the 80 held atoms of the slab's 235 (Ti₈₀C₃₀H₄₅N₈₀), in a periodic cell of 13.36 by 13.36 Å at 90° (1.78 nm²) that is 27.5 Å high. Those atoms and that height are the full layer's.", "dft": "Plane-wave PAW DFT, with a cutoff of 510 eV (around which the plane waves fade out), a 2×2 mesh of k-points shifted from Γ by 0.5 and 0.5 of a step, Gaussian smearing of 0.2 eV and a dipole correction. Each gas is one molecule in a box, at the same cutoff. Structures were converged on r²SCAN+rVV10's own forces, to 0.05 eV/Å, or at worst 0.1, unless a doubt says otherwise, by our optimiser, in which a learned potential only chooses the next point. Each energy is then a single point with a search for lower electronic states, magnetic ones included. The values in optB88-vdW and rev-vdW-DF2 are such single points on r²SCAN+rVV10's structures, and not those methods' own minima or saddles.", "search": "The structures were proposed by the potential PET-MAD (PET-MAD-S 1.6, learned from r²SCAN without spin), with D3(BJ) added. For binding, the whole precursor was dropped on the layer from up to 40 starts, and the lowest were briefly annealed with the layer. A reaction's own start counts as bound too, unless the potential's way in to it has a hump that would hinder it. A lower start behind such a hump is noted, or listed as a reaction if it binds by over 1.8 eV. Each search's energies count from the lowest, in DFT, of a few forms of the layer alone, among them any lower one that it had itself made. These reactions were searched, unless a note says otherwise: the sort that is fastest on the clean face and up to two others, at the roomiest places that the layer leaves, and the likeliest of a few sorts of attack on the inhibitor. For each, the precursor was lowered into the layer from up to 40 starts, held with its bonds half made, and annealed. The lowest structures were climbed to saddles, or scanned along those bonds. Where the top was low, the precursor was also drawn back out by stages, to look for a higher point on its way in. DFT then converged the best path's top and its products, but didn't follow the path between them. A saddle has a negative curvature in DFT along the reacting bonds, and may have soft unstable motions besides. Where none was reached, the top is a structure that springs held, without the springs' energy, which can lie above or below the true saddle. Where the way in has a top too, the values are for the one whose free energy at 500 K is estimated to be higher, and each rate takes whichever is higher by its own method and temperature. A second learned potential also annealed some of the best structures, and its structure is used where DFT found that clearly lower. A lower pose or path, or another reaction altogether, may exist.", "states": "All of these are r²SCAN+rVV10's, unless a key names another method. An atom's number is its place in the cell, and a bonded neighbour is any atom within about 1.3 times the sum of the covalent radii, which at a saddle can be a mere contact. Energies count from the surface before the step, with any arriving gas far away. The dipole is the whole cell's, and is positive where its positive end is on top. The room above a site is the mean distance to the inhibitors' nearest heavy atom from points 1.5, 3 and 4.5 Å above it, each counted up to 6 Å. Positions are those of the precursor and the atoms that hold it, with the vacuum along +z.", "rates": "Rates are by transition-state theory, from each named method's energies on r²SCAN+rVV10's structures, with a value for each temperature. The spread is the range of the methods' logarithms. rev-vdW-DF2 and optB88-vdW are close kin, so their agreement shows little. Gases are ideal, with their translation, rigid rotation, symmetry number and spin. Estimated vibrations come from a rule of ours, which turns a gas's rigid motions into soft vibrations and is fitted to calculated ones, so their prefactors are only typical ones. On 919 calculated states, most of them outside that fit, it misses the free energy's thermal part by 12% on average (about 13-fold in a rate at 280 °C), and by far more with bulky ligands, so it's shifted to match a like calculated state where there is one. For a bulky precursor that is bonded or reacting on an insulator's layer, that shift instead comes from fits of ours to how tightly its structure is held, made on about 4,000 calculated states. With each face left out in turn, they miss those states' thermal part by 5% on average (about threefold in a rate at 250 °C). They're less sure in the most crowded states, and at a top that is no saddle. On a conductor's layer the same fits are used, and are less sure, since they were made on insulators. They're corrected there by half of their mean miss on the clean face, for that precursor or else for others. Every site is taken to cover 0.2 nm², to match the calculated one, to ignore its neighbours and to trap each molecule that strikes it while it's empty. Desorption follows from that by detailed balance. “At once” marks a constant over kT/h, about 10¹³ s⁻¹, where this theory fails and no spread is given. A reaction's rate is how fast an unreacted site is converted for good, if that were its only reaction. A product can fall back until its by-product leaves, or until a further step uses it up, which is assumed to take a second. Only the time that a site spends unreacted is counted, so a rate can exceed that step's. An H atom that splits off an arriving molecule on a metal is assumed not to return. The rate includes the wait for a molecule, so it can't exceed the collisions, and methods that all reach that limit may still differ on the barrier. Tunnelling, other conformers and a weakly bound molecule's free gliding are left out, so the spread isn't the whole error. These are single steps on an ideal face, and not rates of growth."}, "known_errors": ["This method's transition states missed our check against measurements: r²SCAN+rVV10 put 18 of 19, mostly of small molecules on silicon and metals, lower against the gas than experiments do, and was off by 0.38 eV on average (76% of their mean size, or 3.7 decades in a rate at 250 °C), and rev-vdW-DF2 by 0.30 eV (59%). A second check judged r²SCAN+rVV10's mean errors by pass marks that we fixed beforehand. Its measurements are mostly of small molecules, and its desorptions mostly of weakly bound ones, near 200 K. The 55 free-energy barriers to desorption from metals were 22% off, mostly too high, which passes, but is no better than guessing one value for all (rev-vdW-DF2 was 30% off, mostly too low, and misses). Without Au and Ag r²SCAN+rVV10's error is 32%, which would miss. The 31 on bare oxides and graphite were 18% off, which passes (rev-vdW-DF2 was 29% off, and misses). The 20 prefactors of desorption were 1.5 decades off, mostly too high, which only just passes, but is no better than guessing one value for all. The 16 free-energy barriers to a first reaction on metals were 26% off, mostly too low, which misses (rev-vdW-DF2 was 26% off, mostly too low, and misses). The 14 free-energy barriers to a layer's decomposition on metals were 51% off, mostly too high, which misses, and is no better than guessing one value for all (rev-vdW-DF2 was 50% off, and misses). The worst was four times too high, in a perfect layer that left its fragments no free site, and 3 more layers gave no value. The 10 chances that a precursor reacts at a collision were 4.2 decades off, too high in 8, which misses, and is no better than guessing one value for all (rev-vdW-DF2 was 4.0 decades off, too high in 8, and misses). About half of those references are our estimates from the dose that saturates a face, whereas the calculation is for its best site. The 12 chances that H₂ or CH₄ reacts at a collision with a metal were 1.6 decades off, too high in 12, which passes (rev-vdW-DF2 was 1.0 decades off, too high in 10, and passes). The 43 full layers' densities were 27% off, which misses. On metals the outcome was right for 42 of 43 molecules that react on heating, and 18 of 27 that leave whole, which misses. Another 5 of its slowest cases hadn't ended. No rate was checked for a precursor of Mo, Ru or Hf, on a native oxide, or for any precursor on a layer.", "The layer is one packing in a small periodic cell, on an ideal slab, and a missing molecule repeats in every cell. A real layer has a range of gaps, and boundaries and dirt, and can spread aside to make room. A co-reactant can also change it, as by hydrolysing a silane's remaining ligands. So these numbers don't say whether a real film grows. No barrier in a layer has been checked against a measurement.", "Forty cases on layers were searched again, from another seed and with twice the effort. In r²SCAN+rVV10, 76 bound states moved by 0.06 eV on average (5% of the binding), and three were lower by 0.2 to 0.9 eV. 126 reactions' tops moved by 0.15 eV (13% of their mean distance from the gas's level): 12 were lower by 0.2 to 1.3 eV, and 14 higher by 0.2 to 1.0. So the fastest rate at 250 °C moved over a hundredfold on 17 of 75 faces. Both searches share their potentials and their rules for sites, and can miss the same path.", "Outside the rates, energies are electronic ones, extrapolated to no smearing, with no zero-point, thermal or entropy terms and no spin–orbit coupling. They hold for this slab and coverage, and the slab's size wasn't varied for this case.", "These are calculated steps on ideal slabs, and no forecast of whether or where a film grows, even where the methods agree. A rule that we built on such steps called 22 of 50 published cases of selective deposition rightly (44%), where always saying “no selectivity” gets 25."], "on_the_full_layer": {"the_layer_alone": {"room_above_the_roomiest_site_Å": 3.0, "work_function_eV": 3.19, "dipole_e_Å": -0.67}, "binding": {"doubts": ["Some of these results are doubtful; see the notes after them."], "value": {"quantity": "adsorption energy of the whole precursor, which is negative where it binds", "eV": {"r²SCAN+rVV10": -0.67, "optB88-vdW": -0.78, "rev-vdW-DF2": -0.55}, "agreement": "The slab's 3 methods with dispersion agree on the sign, and span 0.23 eV, or 34% of r²SCAN+rVV10's value."}, "held_by": "no bond or hydrogen bond, going by distances", "shortest_distances_Å": {"its H to an inhibitor's C": 2.65}, "height_of_its_Ru_above_the_undisturbed_layer's_highest_heavy_atom_Å": 1.6, "bader_charge_of_the_bound_molecule_e": 0.01, "notes": ["optB88-vdW's values are less sure, since the program warned of the bound precursor (density in vacuum).", "rev-vdW-DF2's values are less sure, since the program warned of the bound precursor (density in vacuum)."], "notes_on_the_results": {"doubts": ["The program warned of the electronic state or energy of the bound precursor (density in vacuum)."]}}, "reactions": [{"sort": "scission of one of its C–H bonds on the face's metal atoms", "equation": "RuCp₂ → C₁₀H₉Ru* + H*, by C–H scission, on the face's metal atoms", "outcome": "DFT converged a saddle.", "doubts": ["Its way in between the inhibitors wasn't followed all the way from the gas, and may have a higher point.", "Some of these results are doubtful; see the notes after them."], "values": [{"quantity": "energy of the saddle, from the layer and the gas apart", "eV": {"r²SCAN+rVV10": 2.23, "optB88-vdW": 2.2, "rev-vdW-DF2": 2.44}, "agreement": "The slab's 3 methods with dispersion agree on the sign, and span 0.24 eV, or 11% of r²SCAN+rVV10's value."}, {"quantity": "barrier, from the bound precursor to the saddle", "eV": {"r²SCAN+rVV10": 2.9, "optB88-vdW": 2.98, "rev-vdW-DF2": 2.99}, "agreement": "The slab's 3 methods with dispersion span 0.09 eV, or 3% of r²SCAN+rVV10's value."}, {"quantity": "that top less the same reaction's on the clean face, each from its own reactants apart, in its own cell and at its own best site, which needn't be the same one", "eV": {"r²SCAN+rVV10": 1.49, "optB88-vdW": 1.52, "rev-vdW-DF2": 1.6}, "agreement": "The slab's 3 methods with dispersion agree on the sign, and span 0.11 eV, or 7% of r²SCAN+rVV10's value."}, {"quantity": "reaction energy with all the products on the surface, from the layer and the gas apart", "eV": {"r²SCAN+rVV10": 1.48, "optB88-vdW": 1.56, "rev-vdW-DF2": 1.9}, "agreement": "The slab's 3 methods with dispersion agree on the sign, and span 0.42 eV, or 28% of r²SCAN+rVV10's value."}], "states": [{"state": "the reaction's top", "energy_eV": 2.23, "lengths_Å": {"C238–H243": 1.66, "H243–Ti123": 2.25, "C238–Ti132": 2.25}, "height_of_its_Ru_above_the_undisturbed_layer's_highest_heavy_atom_Å": -0.2, "bonded_neighbours_Å": {"Ti123": "N103 2.03, N159 2.10, N158 2.12, N156 2.14, N155 2.14", "Ti132": "H243 1.82, N156 2.08, N155 2.10, N149 2.21, N150 2.26, N112 2.42, C238 2.25", "C238": "C239 1.44, C237 1.45, Ti132 2.25, Ru236 2.35", "H243": "Ti132 1.82"}, "bader_charges_e": {"Ti123": 1.84, "Ti132": 1.88, "C238": -0.38, "H243": -0.2}, "work_function_eV": 3.27, "dipole_e_Å": -0.75}, {"state": "the products on the surface", "energy_eV": 1.48, "lengths_Å": {"C238–H243": 3.13, "H243–Ti123": 1.74, "C238–Ti132": 2.21}, "height_of_its_Ru_above_the_undisturbed_layer's_highest_heavy_atom_Å": -0.3, "bonded_neighbours_Å": {"Ti123": "H243 1.74, N159 2.09, N156 2.10, N155 2.12, N158 2.13, N103 2.19", "Ti132": "N155 2.10, N149 2.11, N156 2.13, N150 2.15, N112 2.37, C238 2.21", "C238": "C239 1.44, C237 1.44, Ti132 2.21, Ru236 2.34", "H243": "Ti123 1.74"}, "bader_charges_e": {"Ti123": 1.92, "Ti132": 1.99, "C238": -0.44, "H243": -0.48}, "work_function_eV": 3.46, "dipole_e_Å": -0.95}], "positions_Å": {"the reaction's top": "N103 12.02 9.36 10.27; N112 10.69 12.03 10.27; Ti123 12.01 9.38 12.30; Ti132 10.75 11.88 12.68; N149 8.71 12.65 12.38; N150 11.37 14.03 12.39; N155 9.96 9.98 12.27; N156 12.75 11.39 12.31; N158 11.35 7.37 12.34; N159 13.99 8.69 12.34; Ru236 11.31 11.04 17.03; C237 10.12 12.52 15.94; C238 11.02 12.02 14.92; C239 12.33 12.20 15.48; C240 12.25 12.92 16.71; C241 10.87 13.14 16.99; H242 9.05 12.56 15.88; H243 11.26 10.69 13.96; H244 13.23 11.84 15.00; H245 13.08 13.25 17.32; H246 10.46 13.66 17.84; C247 11.15 8.87 17.38; C248 10.16 9.55 18.15; C249 10.84 10.42 19.05; C250 12.24 10.28 18.83; C251 12.43 9.32 17.79; H252 10.96 8.11 16.64; H253 9.09 9.42 18.09; H254 10.37 11.08 19.77; H255 13.02 10.82 19.35; H256 13.39 9.01 17.39"}, "notes_on_the_results": {"doubts": ["Its saddle wasn't followed down to the reactants and the products."]}}, {"sort": "scission of one of its C–H bonds at the face's N", "equation": "RuCp₂ → C₁₀H₉Ru* + H*, by C–H scission, with the H going to the face's N"}], "not_searched": ["No attack on the inhibitor was searched, since none of the usual sorts suits it and this precursor.", "The clean face's reaction RuCp₂ → Ru(C₅H₅)* + C₅H₅* wasn't searched here."], "rates": {"celsius": [150, 250, 350], "gas_pressure_Pa": 10, "log10_collisions_with_a_site_per_second": [4.2, 4.2, 4.1], "the_whole_molecule": {"vibrations": "estimated", "entropy_of_adsorption_J_per_mol_K_at_250_C_and_1_bar": -160, "desorption": {"log10_prefactor_per_second_at_250_C": 16.3, "arrhenius_activation_energy_eV_at_250_C": {"r²SCAN+rVV10": 0.55, "rev-vdW-DF2": 0.44, "optB88-vdW": 0.66}, "log10_rate_constant_per_second": {"r²SCAN+rVV10": [9.7, 11.0, 11.8], "rev-vdW-DF2": [11.0, 12.1, 12.7], "optB88-vdW": [8.4, 9.9, 10.9], "spread": [2.6, 2.2, 1.8]}}, "log10_share_of_sites_taken_if_it_did_not_react": {"r²SCAN+rVV10": [-5.4, -6.8, -7.7], "rev-vdW-DF2": [-6.8, -7.9, -8.6], "optB88-vdW": [-4.1, -5.7, -6.8], "spread": [2.7, 2.2, 1.8]}}, "reactions": [{"equation": "RuCp₂ → C₁₀H₉Ru* + H*, by C–H scission, on the face's metal atoms", "note": "By r²SCAN+rVV10 at 150 °C its H could return within a second, so its rate holds only if that H is carried off.", "vibrations": "estimated", "over_its_transition_state_from_the_bound_molecule": {"log10_prefactor_per_second_at_250_C": 11.1, "arrhenius_activation_energy_eV_at_250_C": {"r²SCAN+rVV10": 2.74, "rev-vdW-DF2": 2.84, "optB88-vdW": 2.82}, "log10_rate_constant_per_second": {"r²SCAN+rVV10": [-21.6, -15.3, -11.1], "rev-vdW-DF2": [-22.7, -16.2, -11.8], "optB88-vdW": [-22.5, -16.1, -11.7], "spread": [1.1, 0.9, 0.7]}}, "log10_reverse_rate_constant_per_second": {"r²SCAN+rVV10": [4.0, 5.6, 6.8], "rev-vdW-DF2": [6.5, 7.6, 8.4], "optB88-vdW": [5.3, 6.7, 7.7], "spread": [2.5, 2.0, 1.6]}, "log10_chance_that_a_colliding_molecule_reacts_before_it_leaves": {"r²SCAN+rVV10": [-31.2, -26.3, -22.9], "rev-vdW-DF2": [-33.7, -28.3, -24.6], "optB88-vdW": [-30.9, -26.0, -22.6], "spread": [2.8, 2.3, 2.0]}, "log10_rate_per_site_per_second_if_it_were_the_only_reaction": {"r²SCAN+rVV10": [-27.0, -22.1, -18.7], "rev-vdW-DF2": [-29.5, -24.1, -20.4], "optB88-vdW": [-26.6, -21.8, -18.5], "spread": [2.9, 2.3, 1.9]}}, {"equation": "RuCp₂ → C₁₀H₉Ru* + H*, by C–H scission, with the H going to the face's N"}]}}, "on_the_layer_with_one_molecule_missing": {"the_layer_alone": {"room_above_the_roomiest_site_Å": 3.6, "work_function_eV": 3.14, "dipole_e_Å": -0.61}, "binding": {"value": {"quantity": "adsorption energy of the whole precursor, which is negative where it binds", "eV": {"r²SCAN+rVV10": -0.93, "optB88-vdW": -1.04, "rev-vdW-DF2": -0.77}, "agreement": "The slab's 3 methods with dispersion agree on the sign, and span 0.27 eV, or 29% of r²SCAN+rVV10's value."}, "held_by": "no bond or hydrogen bond, going by distances", "shortest_distances_Å": {"its C to the face's Ti": 2.91}, "height_of_its_Ru_above_the_undisturbed_layer's_highest_heavy_atom_Å": 0.2, "bader_charge_of_the_bound_molecule_e": -0.01}, "reactions": [{"sort": "scission of one of its C–H bonds on the face's metal atoms", "equation": "RuCp₂ → C₁₀H₉Ru* + H*, by C–H scission, on the face's metal atoms", "outcome": "DFT converged a saddle, which in the learned potential leads from the whole precursor to the products. On the way in between the inhibitors, the potential found no hump that lay above both its own top of the reaction and a level 1.1 eV under the gas.", "values": [{"quantity": "energy of the saddle, from the layer and the gas apart", "eV": {"r²SCAN+rVV10": 0.78, "optB88-vdW": 0.69, "rev-vdW-DF2": 1.0}, "agreement": "The slab's 3 methods with dispersion agree on the sign, and span 0.31 eV, or 40% of r²SCAN+rVV10's value."}, {"quantity": "barrier, from the bound precursor to the saddle", "eV": {"r²SCAN+rVV10": 1.72, "optB88-vdW": 1.73, "rev-vdW-DF2": 1.78}, "agreement": "The slab's 3 methods with dispersion span 0.06 eV, or 3% of r²SCAN+rVV10's value."}, {"quantity": "that top less the same reaction's on the clean face, each from its own reactants apart, in its own cell and at its own best site, which needn't be the same one", "eV": {"r²SCAN+rVV10": 0.04, "optB88-vdW": 0.02, "rev-vdW-DF2": 0.17}, "agreement": "The slab's 3 methods with dispersion agree on the sign, and span 0.15 eV, about a value near zero."}, {"quantity": "reaction energy with all the products on the surface, from the layer and the gas apart", "eV": {"r²SCAN+rVV10": 0.05, "optB88-vdW": 0.03, "rev-vdW-DF2": 0.42}, "agreement": "The slab's 3 methods with dispersion agree on the sign, and span 0.39 eV, about a value near zero."}], "states": [{"state": "the reaction's top", "energy_eV": 0.78, "lengths_Å": {"C223–H228": 1.67, "H228–Ti124": 1.75, "C223–Ti124": 2.2}, "height_of_its_Ru_above_the_undisturbed_layer's_highest_heavy_atom_Å": -0.2, "bonded_neighbours_Å": {"Ti124": "H228 1.75, N160 2.14, N156 2.16, N159 2.17, N157 2.17, N104 2.37, C223 2.20", "C223": "C222 1.44, C224 1.45, Ti124 2.20, Ru221 2.27", "H228": "Ti124 1.75"}, "bader_charges_e": {"Ti124": 1.84, "C223": -0.33, "H228": -0.21}, "work_function_eV": 3.3, "dipole_e_Å": -0.77}, {"state": "the products on the surface", "energy_eV": 0.05, "lengths_Å": {"C223–H228": 3.75, "H228–Ti124": 3.36, "C223–Ti124": 2.19}, "height_of_its_Ru_above_the_undisturbed_layer's_highest_heavy_atom_Å": -0.4, "bonded_neighbours_Å": {"Ti124": "N156 2.11, N160 2.13, N157 2.13, N159 2.14, N104 2.25, C223 2.19", "C223": "C222 1.44, C224 1.45, Ti124 2.19, Ru221 2.21", "H228": "Ti125 1.74"}, "bader_charges_e": {"Ti124": 1.96, "C223": -0.43, "H228": -0.48}, "work_function_eV": 3.45, "dipole_e_Å": -0.92}], "positions_Å": {"the reaction's top": "N104 1.34 10.69 10.25; Ti124 1.34 10.69 12.62; N156 -0.68 11.38 12.32; N157 1.99 12.74 12.34; N159 0.67 8.64 12.31; N160 3.34 9.99 12.35; Ru221 0.91 10.91 16.77; C222 1.02 9.12 15.51; C223 0.60 10.19 14.64; C224 -0.62 10.70 15.24; C225 -0.96 9.92 16.40; C226 0.06 8.93 16.56; H227 1.90 8.50 15.38; H228 1.93 11.11 14.21; H229 -1.19 11.54 14.88; H230 -1.83 10.05 17.02; H231 0.11 8.17 17.33; C232 2.80 11.87 17.34; C233 2.28 11.16 18.46; C234 1.01 11.73 18.78; C235 0.74 12.78 17.85; C236 1.86 12.87 16.96; H237 3.75 11.68 16.85; H238 2.77 10.35 18.98; H239 0.36 11.41 19.58; H240 -0.14 13.40 17.83; H241 1.96 13.55 16.13"}}, {"sort": "scission of one of its C–H bonds at the face's N", "equation": "RuCp₂ → C₁₀H₉Ru* + H*, by C–H scission, with the H going to the face's N", "outcome": "DFT converged a saddle, which in the learned potential leads from the whole precursor to the products. On the way in between the inhibitors, the potential found no hump that lay above both its own top of the reaction and a level 1.1 eV under the gas.", "values": [{"quantity": "energy of the saddle, from the layer and the gas apart", "eV": {"r²SCAN+rVV10": 0.47, "optB88-vdW": 0.46, "rev-vdW-DF2": 0.7}, "agreement": "The slab's 3 methods with dispersion agree on the sign, and span 0.24 eV, or 51% of r²SCAN+rVV10's value."}, {"quantity": "barrier, from the bound precursor to the saddle", "eV": {"r²SCAN+rVV10": 1.4, "optB88-vdW": 1.5, "rev-vdW-DF2": 1.47}, "agreement": "The slab's 3 methods with dispersion span 0.10 eV, or 7% of r²SCAN+rVV10's value."}, {"quantity": "that top less the same reaction's on the clean face, each from its own reactants apart, in its own cell and at its own best site, which needn't be the same one", "eV": {"r²SCAN+rVV10": 0.23, "optB88-vdW": 0.15, "rev-vdW-DF2": 0.28}, "agreement": "The slab's 3 methods with dispersion agree on the sign, and span 0.13 eV, or 57% of r²SCAN+rVV10's value."}, {"quantity": "reaction energy with all the products on the surface, from the layer and the gas apart", "eV": {"r²SCAN+rVV10": 0.31, "optB88-vdW": 0.32, "rev-vdW-DF2": 0.59}, "agreement": "The slab's 3 methods with dispersion agree on the sign, and span 0.28 eV, or 90% of r²SCAN+rVV10's value."}], "states": [{"state": "the reaction's top", "energy_eV": 0.47, "lengths_Å": {"H227–N157": 1.24, "C222–H227": 1.44, "C222–Ti124": 2.4}, "height_of_its_Ru_above_the_undisturbed_layer's_highest_heavy_atom_Å": -0.8, "bonded_neighbours_Å": {"Ti124": "H227 1.97, N159 2.04, N104 2.12, N156 2.12, N160 2.12, N157 2.24, C222 2.40", "N157": "H227 1.24, Ti122 2.12, Ti85 2.16, Ti125 2.18, Ti121 2.19, Ti124 2.24", "C222": "C223 1.44, C226 1.45, Ru221 2.20, Ti124 2.40", "H227": "N157 1.24, Ti124 1.97"}, "bader_charges_e": {"Ti124": 1.9, "N157": -1.73, "C222": -0.47, "H227": 0.35}, "work_function_eV": 3.05, "dipole_e_Å": -0.53}, {"state": "the products on the surface", "energy_eV": 0.31, "lengths_Å": {"H227–N157": 1.04, "C222–H227": 1.93, "C222–Ti124": 2.23}, "height_of_its_Ru_above_the_undisturbed_layer's_highest_heavy_atom_Å": -0.7, "bonded_neighbours_Å": {"Ti124": "N159 2.01, N156 2.12, N160 2.13, N104 2.18, N157 2.30, C222 2.23", "N157": "H227 1.04, Ti122 2.15, Ti125 2.21, Ti85 2.21, Ti121 2.22, Ti124 2.30", "C222": "C223 1.45, C226 1.45, Ru221 2.18, Ti124 2.23", "H227": "N157 1.04"}, "bader_charges_e": {"Ti124": 1.93, "N157": -1.72, "C222": -0.47, "H227": 0.4}, "work_function_eV": 3.17, "dipole_e_Å": -0.65}]}], "not_searched": ["No attack on the inhibitor was searched, since none of the usual sorts suits it and this precursor.", "The clean face's reaction RuCp₂ → Ru(C₅H₅)* + C₅H₅* wasn't searched here."], "rates": {"celsius": [150, 250, 350], "gas_pressure_Pa": 10, "log10_collisions_with_a_site_per_second": [4.2, 4.2, 4.1], "the_whole_molecule": {"vibrations": "estimated", "entropy_of_adsorption_J_per_mol_K_at_250_C_and_1_bar": -160, "desorption": {"log10_prefactor_per_second_at_250_C": 16.3, "arrhenius_activation_energy_eV_at_250_C": {"r²SCAN+rVV10": 0.82, "rev-vdW-DF2": 0.66, "optB88-vdW": 0.92}, "log10_rate_constant_per_second": {"r²SCAN+rVV10": [6.5, 8.4, 9.6], "rev-vdW-DF2": [8.4, 9.9, 10.9], "optB88-vdW": [5.3, 7.4, 8.8], "spread": [3.1, 2.5, 2.1]}}, "log10_share_of_sites_taken_if_it_did_not_react": {"r²SCAN+rVV10": [-2.3, -4.2, -5.5], "rev-vdW-DF2": [-4.2, -5.8, -6.8], "optB88-vdW": [-1.1, -3.2, -4.7], "spread": [3.1, 2.6, 2.1]}}, "reactions": [{"equation": "RuCp₂ → C₁₀H₉Ru* + H*, by C–H scission, on the face's metal atoms", "note": "By r²SCAN+rVV10 at 150 °C its H could return within a second, so its rate holds only if that H is carried off.", "vibrations": "estimated", "over_its_transition_state_from_the_bound_molecule": {"log10_prefactor_per_second_at_250_C": 11.7, "arrhenius_activation_energy_eV_at_250_C": {"r²SCAN+rVV10": 1.55, "rev-vdW-DF2": 1.62, "optB88-vdW": 1.57}, "log10_rate_constant_per_second": {"r²SCAN+rVV10": [-6.8, -3.2, -0.8], "rev-vdW-DF2": [-7.5, -3.8, -1.3], "optB88-vdW": [-6.9, -3.4, -0.9], "spread": [0.7, 0.6, 0.5]}}, "log10_reverse_rate_constant_per_second": {"r²SCAN+rVV10": [4.3, 5.9, 7.0], "rev-vdW-DF2": [6.1, 7.3, 8.2], "optB88-vdW": [5.1, 6.6, 7.6], "spread": [1.8, 1.4, 1.2]}, "log10_chance_that_a_colliding_molecule_reacts_before_it_leaves": {"r²SCAN+rVV10": [-13.2, -11.6, -10.5], "rev-vdW-DF2": [-15.9, -13.8, -12.3], "optB88-vdW": [-12.2, -10.8, -9.8], "spread": [3.7, 3.0, 2.5]}, "log10_rate_per_site_per_second_if_it_were_the_only_reaction": {"r²SCAN+rVV10": [-9.0, -7.4, -6.3], "rev-vdW-DF2": [-11.7, -9.6, -8.1], "optB88-vdW": [-8.0, -6.6, -5.6], "spread": [3.7, 3.0, 2.5]}}, {"equation": "RuCp₂ → C₁₀H₉Ru* + H*, by C–H scission, with the H going to the face's N", "note": "By r²SCAN+rVV10 at 150 °C its product mostly falls back, so its rate rests on the assumed further step, and would be higher if that is quicker.", "vibrations": "estimated", "over_its_transition_state_from_the_bound_molecule": {"log10_prefactor_per_second_at_250_C": 11.3, "log10_rate_constant_per_second": {"r²SCAN+rVV10": [-3.6, -0.7, 1.2], "rev-vdW-DF2": [-4.4, -1.4, 0.6], "optB88-vdW": [-4.8, -1.7, 0.4], "spread": [1.2, 1.0, 0.8]}}, "log10_rate_per_site_per_second_if_it_were_the_only_reaction": {"r²SCAN+rVV10": [-18.3, -17.5, -16.9], "rev-vdW-DF2": [-21.7, -20.2, -19.2], "optB88-vdW": [-18.5, -17.6, -17.0], "spread": [3.4, 2.7, 2.3]}}]}}, "run_times": ["annealing of the layer with the learned potential PET-MAD and D3(BJ), 2 runs (220 to 235 atoms): 536 to 1,223 s each on 16 vCPUs (AMD EPYC, Intel Xeon).", "search for the precursor's poses on the layer with the learned potential PET-MAD and D3(BJ), 2 runs (241 to 256 atoms): 1,621 to 3,132 s each on 16 vCPUs (Intel Xeon).", "search for the precursor's reaction in the layer with the learned potential PET-MAD and D3(BJ), 4 runs (241 to 256 atoms): 2,755 to 10,016 s each on 16 vCPUs (AMD EPYC, Intel Xeon).", "r²SCAN+rVV10 relaxation of a molecule in the DFT code, with the learned potential PET-MAD choosing the steps (21 atoms): 41 s on 8 vCPUs (AMD EPYC).", "r²SCAN+rVV10 single point of a molecule in the DFT code, with a search for lower electronic states (21 atoms): 45 s on 8 vCPUs (AMD EPYC).", "r²SCAN+rVV10 relaxation, with the learned potential PET-MAD choosing the steps, 18 runs (220 to 256 atoms): 79 to 2,602 s each on 16 vCPUs (AMD EPYC, Intel Xeon).", "anneals by molecular dynamics, and relaxations with a learned potential, and not DFT, 10 runs (241 to 256 atoms): 134 to 209 s each on one shared H100.", "r²SCAN+rVV10 single point, with a search for lower electronic states, 12 runs (220 to 256 atoms): 921 to 4,480 s each on 16 vCPUs (AMD EPYC, Intel Xeon).", "r²SCAN+rVV10 search for a saddle in the DFT code, with the learned potential PET-MAD choosing the steps, 8 runs (241 to 256 atoms): 476 to 1,221 s each on 16 vCPUs (AMD EPYC, Intel Xeon).", "rev-vdW-DF2 single point, with a search for lower electronic states, 12 runs (220 to 256 atoms): 331 to 1,832 s each on 16 vCPUs (AMD EPYC, Intel Xeon).", "optB88-vdW single point, with a search for lower electronic states, 12 runs (220 to 256 atoms): 462 to 2,356 s each on 16 vCPUs (AMD EPYC, Intel Xeon).", "rev-vdW-DF2 single point of a molecule in the DFT code, with a search for lower electronic states (21 atoms): 24 s on 8 vCPUs (AMD EPYC).", "optB88-vdW single point of a molecule in the DFT code, with a search for lower electronic states (21 atoms): 22 s on 8 vCPUs (AMD EPYC)."]}